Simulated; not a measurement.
{"formula": "Ca2ZrO4", "space_group": "Pbam", "property": "vacancy", "of": {"defect": "Ca vacancy", "charge": 0}, "method": {"name": "r²SCAN supercell, relaxed in a fixed cell", "program": "dft", "known_error": "In 25 pure metals the vacancy's energy was 0.3 eV from the measured one on average and up to 1.1 eV off, and five vacancies other than O's in compounds with a gap were 0.2 to 1.1 eV too low; no alloy or metallic compound was checked, and of magnetic compounds only two oxides, whose O vacancies were 0.3 and 0.9 eV too high."}, "notes": ["It is in a supercell of 84 atoms that repeats every 11.4 Å.", "In the compound the chemical potential of Ca is at most its element's, and wherever it is lower, the vacancy costs less by as much.", "Only the neutral defect was calculated, though in a crystal with a gap a charged one may cost less.", "The remaining notes are on the crystal's structure and ground state.", "The gap in r²SCAN is typically 20 to 30% too narrow, by our tests."], "caution": "Some of these results are doubtful; see the notes after them.", "values": {"formation_energy_with_its_atom_put_in_its_element_eV": 9.53, "the_same_with_no_atom_moved_eV": 10.96, "element_as": "fcc Ca (space group Fm-3m)", "change_of_net_moment_muB": null}, "structure": {"cell": {"a": 5.716, "b": 9.854, "c": 3.289}, "sites": [["Ca", "4g", 0.0667, 0.3197, 0], ["Zr", "2b", 0, 0, 0.5], ["O", "4g", 0.2293, 0.0439, 0], ["O", "4h", 0.1389, 0.8055, 0.5]], "relaxed_in": "r²SCAN", "starting_structure": "a calculated one from the Open Quantum Materials Database"}, "ground_state": {"method": "r²SCAN", "program": "dft", "energy_above_hull_meV_per_atom": 0, "magnetic_order": "none"}, "notes_on_the_results": {"notes": ["Relaxing moves the nearest atoms: 6 O by 0.09 to 0.25 Å outwards.", "It has no moment. A state with 1.9 μB lies 0.05 eV lower in this cell. It was set aside, since it lies higher once each has its estimated correction for band filling. That estimate is rough for such a vacancy, so its moment is unsure. The crystal's gap in r²SCAN is 4.37 eV, and the vacancy leaves 2.0 holes in the valence band or near it. Electrons or holes crowd the band of so small a cell, and an estimate of that, 0.22 eV, has been taken off the energy. Even so, the vacancy's energy can lie 0.5 eV from a lone one's.", "Many real oxides, nitrides and halides trap a hole on one or two anions beside a cation's vacancy, and a functional without exact exchange tends to spread it. So such a vacancy's empty levels may lie much deeper in the gap, and nothing here shows that it is a shallow acceptor.", "A learned potential (PET-OMat) gave DFT its first guess, and found no other low minimum by pushing the atoms around this vacancy. From the undistorted crystal, DFT reached the same energy. Four further starting structures for DFT had a new bond between two of the vacancy's anions. Those gave no clearly lower form. Also relaxed: the same site from a starting structure with bonded anions, 0.20 eV higher (its largest move is O's 1.19 Å and its shortest new contact is O–O at 1.50 Å); the same site from a starting structure with bonded anions, 0.29 eV higher (its largest move is O's 1.11 Å and its shortest new contact is O–O at 1.50 Å); the same site from a starting structure with bonded anions, 0.66 eV higher (its largest move is O's 1.42 Å and its shortest new contact is O–O at 1.50 Å); the same site from a starting structure with bonded anions, 0.71 eV higher.", "The remaining notes are on the crystal's structure and ground state.", "Learned potentials relaxed some other structures of this formula and put them higher, and DFT didn't calculate them, so one may still be lower."]}, "run_times": {"this_property": ["The learned potential PET-OMat, relaxations of a supercell with a vacancy (83 atoms, 1 defect position): 74 s on 16 vCPUs (AMD EPYC).", "r²SCAN relaxation in a fixed cell, 9 runs (4 k-points): from 21 s (83 atoms, 4 steps) to 51 s (83 atoms, spin-polarised, 5 steps) on 16 vCPUs (AMD EPYC), summing to 4.8 min.", "r²SCAN single point, 15 runs (83 atoms): from 23 s (4 k-points, spin-polarised) to 54 s (16 k-points) on 16 vCPUs (AMD EPYC), summing to 7.9 min.", "r²SCAN single point, 3 runs: from 6 s (14 atoms, 24 k-points) to 50 s (83 atoms, 4 k-points) on 4 vCPUs (AMD EPYC), summing to 67 s.", "Together these used 3.8 vCPU-hours.", "Its runs, timed or not, include those on the perfect crystal, but not any shared ones behind its element's energy."]}}